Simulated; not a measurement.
{"formula": "Mn3NiN", "space_group": "Pm-3m", "property": "magnetocrystalline anisotropy and orbital moments", "method": {"name": "r²SCAN with spin–orbit coupling, in the projected form, by second variation, summed by tetrahedra, without the spins' canting", "program": "dft", "known_error": "On 20 ferromagnetic metals in our tests, given their measured structures and orders, it had the measured easy direction for 16 and the anisotropy constant within a factor of two for 10, but another order can reverse its sign. r²SCAN has no unique form for spins that can tilt. On 60 random magnets with small cells, in the DFT code but with smearing, older PAW data and coarser k-meshes, the spin–orbit part in its multicollinear form, which we trust less, differed from the projected form's by a median of 21%, and had the other sign for 6."}, "notes": ["The anisotropy is for 0 K, and includes the dipolar energy. We haven't tested the orbital moments against measurements.", "The remaining notes are on the crystal's structure and ground state.", "r²SCAN can give a metal moments that are too large, or that the real one lacks, and can choose the wrong order.", "r²SCAN's large moments on Mn made several metals' volumes over 5% too large in our tests."], "caution": "The crystal's structure or ground state is in some doubt; see the notes after the results.", "structure": {"cell": {"a": 3.88}, "sites": [["Mn", "3c", 0, 0.5, 0.5], ["Ni", "1a", 0, 0, 0], ["N", "1b", 0.5, 0.5, 0.5]], "relaxed_in": "r²SCAN", "starting_structure": "a measured one from the Crystallography Open Database"}, "values": {"anisotropy_constant_MJ_per_m3": -0.22, "anisotropy_energy_meV_per_magnetic_atom": -0.027, "easy_plane_at_right_angles_to": "c", "direction_is_clear_of_the_k_point_error": true, "orbital_moments_μB": {"spins along c": {"Mn": 0.011, "Ni": 0.04}, "spins along a": {"Mn": 0.009, "Ni": 0.034}}}, "ground_state": {"method": "r²SCAN", "program": "dft", "energy_above_hull_meV_per_atom": 53, "magnetic_order": "antiferromagnetic"}, "notes_on_the_results": {"notes": ["In the calculated order, spins are opposed in 2/3 of the Mn–Mn pairs at 2.74 Å and in 1/3 at 3.88 Å. The real crystal's pattern can be another.", "Spin–orbit coupling is added to the collinear state by second variation. In r²SCAN the spin moments within atomic spheres are Mn ±3.09 and ±2.87; Ni ±0.42 μB. The magnetic atoms are taken to be those of Mn.", "The spins lie in the plane at right angles to c. Along c they cost 0.0266 meV per magnetic atom more, so K = −0.219 MJ/m³, to within about 0.027 from the k-points and how they are summed. The order has less symmetry than the crystal, and this is for the domain whose spins are reversed by the shortest step along c and kept by that along a.", "In meV per magnetic atom, the energy along a less that along c is made of −0.043 from spin–orbit coupling in second variation with smearing, +0.006 from removing the smearing and +0.009 from the dipolar fields between the atoms (without a sample's shape). Half the change in each element's spin–orbit energy is Mn −0.002, Ni −0.039, N +0.000. That splits what two elements cause together equally between them, and would add up to the first part if second order were exact.", "Orbital moments are means over a site's atoms, projected on orthogonalised (Löwdin) atomic orbitals, in second variation, and positive where parallel to the atom's spin.", "The dipolar part is summed over the spin density of the run without spin–orbit coupling. It leaves out each atom's field on itself, taking an atom to be all the points that lie nearest to it. With touching spheres as the atoms, it would be +0.0111 meV per magnetic atom, in place of +0.0094.", "In its projected form, r²SCAN sees the spin density only along the direction that is being tested, so a tilt of the spins away from that direction has no exchange field. Symmetry lets the spins cant when they lie along some of these directions. The projected form leaves out the energy of that canting, which can exceed the whole anisotropy, and reverse its sign.", "The finest k-mesh has 3,456 points. The directions' energies are summed on it by tetrahedra, which have no smearing but converge more slowly with the k-mesh. The density, the spin and orbital moments and the elements' shares have a Gaussian smearing of 0.1 eV. The PAW data and the cutoff, of 561 eV, are the defaults of the DFT code.", "The remaining notes are on the crystal's structure and ground state.", "In its magnetic order, a distortion strains the crystal by up to 0.8% and shifts atoms by up to 0.06 Å, which is averaged out in the structure that is given."]}, "run_times": {"this_property": ["r²SCAN single point (10 atoms, 432 k-points, spin-polarised): 32 s on 4 vCPUs (Intel Xeon).", "NumPy and SciPy, dipolar sum over the spin density: 5 s on 4 vCPUs (Intel Xeon).", "r²SCAN single point with force-theorem magnetic anisotropy, continued from the converged state (10 atoms, 432 k-points, 3,456-point k-mesh for the non-self-consistent bands, spin-polarised): 6.4 min on 4 vCPUs (Intel Xeon).", "Together these used 28 vCPU-minutes."]}}